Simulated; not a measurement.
{"formula": "CaRhSn2", "space_group": "Cmcm", "property": "Mössbauer parameters", "of": {"nucleus": "119Sn"}, "method": {"name": "r²SCAN", "program": "dft", "known_error": "In our tests its isomer shifts missed 27 measured ones by 0.12 mm/s on average, and its splittings were typically a quarter off, and too large for tin(II)."}, "notes": ["The parameters are for atoms at rest. The splitting has the sign of eQVzz, for the excited nucleus's tabulated quadrupole moment Q of −132 mb (Stone, IAEA, INDC(NDS)-0833, 2021).", "The isomer shift is against CaSnO₃ or SnO₂, from the density at the nucleus by a straight line that is fitted to measured shifts. How well it ranks similar crystals hasn't been tested.", "Spin–orbit coupling is left out, which can move the gradients at and beside Sn. In our tests it moved some heavy elements' by next to nothing, and Bi's in Bi₂Se₃ by over half."], "structure": {"cell": {"a": 4.374, "b": 10.904, "c": 7.452}, "sites": [["Ca", "4c", 0, 0.0664, 0.25], ["Rh", "4c", 0, 0.7905, 0.25], ["Sn", "8f", 0, 0.3545, 0.0476]], "relaxed_in": "r²SCAN", "starting_structure": "a calculated one from the Materials Project"}, "values": {"sites": {"Sn": {"isomer_shift_mm_per_s": 1.84, "quadrupole_splitting_mm_per_s": -1.2, "Vzz_1e21_V_per_m2": 14.3, "asymmetry": 0.31, "Vzz_axis": "at 59° to its shortest bond (to Rh)"}}}, "ground_state": {"method": "r²SCAN", "program": "dft", "energy_above_hull_meV_per_atom": 0, "magnetic_order": "none"}, "notes_on_the_results": {"notes": ["By Löwdin's projections, Sn's valence shell holds 1.38 s and 2.79 p electrons, of which the p orbital along the axis of Vzz holds 0.84 electrons, and the two across it 0.98 each on average. These counts move charge from anions to cations, so they compare only between sites with like neighbours, and to about 0.03 electron. So small an imbalance says little about the gradient. In a few test crystals an s electron was worth about +3.6 mm/s of shift, and a p electron −0.4."]}, "run_times": {"this_property": ["r²SCAN single point with electric field gradients, 2 runs (8 atoms): 8 s (1,080 k-points) and 16 s (2,240 k-points) on 16 vCPUs (AMD EPYC).", "r²SCAN single point (8 atoms, 540 k-points): 14 s on 4 vCPUs (AMD EPYC).", "Together these used 7.3 vCPU-minutes."]}}